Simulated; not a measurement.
{"step": "CH2NH* → CHNH* + H*", "face": "Ru(10-11)", "about": "Part of a network of reactions for the thermal atomic layer deposition of Ru on itself. The slab was cut from the crystal at rev-vdW-DF2's lattice (a = 2.711, c = 4.276 Å), and is 6.5 Å thick, with its lowest 50% of atoms held. In rev-vdW-DF2 its surface energy is 10% above that of the lowest face that was tried, (0001). In rev-vdW-DF2's tests of this slab with Cl, CO and an adatom, a finer k-mesh than the energies' moved an energy of adsorption by up to 0.02 eV (1.0%), a wider cell (where the site was the same) by 0.008 eV (0.4%), and more held layers by 0.09 eV (4.8%), where the percentages are of those energies' mean size.", "method": "Plane-wave PAW DFT in our DFT code. rev-vdW-DF2 made the structures and vibrations, from starts that learned potentials proposed, and r²SCAN+rVV10, optB88-vdW and RPBE are single points on those structures. optB88-vdW is close kin to rev-vdW-DF2, so their agreement shows little, and RPBE has no dispersion, so it binds large fragments too weakly. A star marks what is adsorbed. Each fragment is alone in its cell on a clean face, where a film that grows is crowded and rough. Energies are electronic, with no zero-point energy unless they say so. The slab is Ru56, with its lowest 28 atoms held, in a cell of 0.93 nm² by 22.5 Å, with a dipole correction. Its k-mesh is 2×2 shifted for structures and 3×3 for energies, which are extrapolated from a Gaussian smearing of 0.2 eV. Each energy had a search for lower electronic states. rev-vdW-DF2's also tested for a magnet, and the other methods have spin only where it found one. Wavenumbers are with the slab held still, so by the reduced mass the stretch of a bond to one of its atoms is too low, by up to about half where that atom is much the lighter. Reactants and products are each at their lowest found, and apart, from runs that aren't among those timed here. Free molecules and solids were relaxed in rev-vdW-DF2 too, in cells and meshes of their own, and each method has one cutoff for them and the slab. Atoms count as bonded within 1.22 times the sum of their covalent radii plus 0.1 Å, and hollows of different stacking aren't told apart.", "search": "The learned potential PET-MAD began 18 scans and 40 guesses with the bonds half made, and refined the lowest, which it also tried at 24 other places. Another learned potential climbed from 32 copies of the lowest tops. DFT tried 3 of the lowest paths, and a lower one may exist. Moves between sites and conformers are taken to be faster than the step. One calculator jumped between all these structures, which is the likely cause of any warning on its trajectory's energy.", "known_errors": ["Against 15 barriers of small molecules on Ru, Rh, Ir and NiAl, derived from measurements (three are those of functionals that match molecular beams, one of them RPBE), the mean absolute error was 0.41 eV (46% of the mean size) in rev-vdW-DF2, 0.50 (55%) in r²SCAN+rVV10, 0.35 (39%) in optB88-vdW and 0.16 (18%) in RPBE. On average rev-vdW-DF2 put the 7 from the gas 0.56 eV (77%) too low, the 5 splittings on the surface 0.29 eV (31%) too low and the 3 recombinations 0.28 eV (22%) too high. In rev-vdW-DF2, 29 differences between them of over 0.2 eV (0.87 on average) were 58% off, and 86% had the right sign. So rev-vdW-DF2 missed our pass mark (0.2 eV and 25%, with differences under 50% off and 85% right in sign). RPBE met it. Trends between faces are barely tested. No measured case had a halogen, a precursor or a large ligand, or was on Mo or a silicide.", "A random 162 steps were searched again on PET-MAD alone, about three times as hard and from another seed. In rev-vdW-DF2 its top was over 0.1 eV lower (about 14% of a typical barrier) in 24, and that much higher in 11. Only 10 of the lower ones were converged saddles that lead to the products, and those were at most 0.5 eV lower.", "As a test of the program alone, VASP made r²SCAN+rVV10 single points on the same structures for 1099 steps of smaller fragments without spin. Its barriers differed from our DFT code's by a mean 0.004 eV (0.6% of their mean size), and by at most 0.03."], "outcome": "The top is a saddle that was converged on DFT's forces, with a negative curvature along its mode. DFT relaxations from its two sides gave the structures before and after it. Those could stop at 0.05 eV/Å, so either may be a shelf and no true minimum.", "top_above_the_reactants_eV": {"rev-vdW-DF2": 0.11, "r²SCAN+rVV10": 0.11, "optB88-vdW": 0.14, "RPBE": 0.13, "range": "0.03 eV, 24% of their mean size (0.03 eV without RPBE)"}, "top_above_the_free_molecule_eV": {"rev-vdW-DF2": -2.33, "r²SCAN+rVV10": -2.59, "optB88-vdW": -2.16, "RPBE": -1.33, "range": "1.26 eV, 60% of their mean size (0.43 eV without RPBE)", "signs": "agree"}, "reaction_energy_eV": {"rev-vdW-DF2": -0.53, "r²SCAN+rVV10": -0.57, "optB88-vdW": -0.5, "RPBE": -0.49, "range": "0.08 eV, 15% of their mean size (0.07 eV without RPBE)", "signs": "agree"}, "rates": {"about": "By transition-state theory, at kT/h over the highest in free energy of the top and the two sides, with no tunnelling, diffusion or count of equivalent paths. Where two fragments meet, a constant is per site, and is to be multiplied by both coverages. The adsorbate's atoms vibrate harmonically on a rigid slab, with imaginary modes and those under 50 cm⁻¹ raised to that, which understates the entropy of what is loosely bound.", "°C": [200, 300, 400], "forward": {"rev-vdW-DF2_zero_point_change_to_the_top_eV": -0.09, "rev-vdW-DF2_prefactor_over_the_top_at_300_°C_per_s": "9.1e+12", "log10_rate_constant_per_s": {"rev-vdW-DF2": [12.6, 12.7, 12.8], "r²SCAN+rVV10": [12.7, 12.8, 12.9], "optB88-vdW": [12.3, 12.5, 12.6], "RPBE": [12.4, 12.6, 12.7], "range": [0.4, 0.3, 0.3], "range_without_RPBE": [0.4, 0.3, 0.3]}}, "backward": {"rev-vdW-DF2_zero_point_change_to_the_top_eV": 0.0, "rev-vdW-DF2_prefactor_over_the_top_at_300_°C_per_s": "8.6e+12", "log10_rate_constant_per_s": {"rev-vdW-DF2": [6.0, 7.3, 8.1], "r²SCAN+rVV10": [5.6, 6.9, 7.9], "optB88-vdW": [6.0, 7.3, 8.1], "RPBE": [6.2, 7.4, 8.2], "range": [0.6, 0.5, 0.3], "range_without_RPBE": [0.4, 0.4, 0.2]}}, "from_the_gas": {"about": "Of an ideal gas that is trapped at every collision, and then either leaves or takes this step, on 15 sites a nm².", "collisions_per_site_and_s_at_10_Pa": [15000.0, 14000.0, 13000.0], "log10_chance_per_collision": {"rev-vdW-DF2": [0.0, 0.0, 0.0], "r²SCAN+rVV10": [0.0, 0.0, 0.0], "optB88-vdW": [0.0, 0.0, 0.0], "RPBE": [0.0, 0.0, 0.0], "range": [0.0, 0.0, 0.0], "range_without_RPBE": [0.0, 0.0, 0.0]}}}, "in_rev-vdW-DF2": {"apart": {"CH2NH*": "C to 2 Ru; H to 1 Ru; N to 2 Ru", "CHNH*": "C to 2 Ru; N to 2 Ru", "H*": "H to 3 Ru"}, "along_the_path": {"before": {"eV_against_the_top_on_the_structures_mesh": -0.11, "parting_C1–H3_Å": 1.19, "bonded": "C to 2 Ru; H to 1 Ru; N to 2 Ru"}, "top": {"eV_against_the_top_on_the_structures_mesh": 0.0, "parting_C1–H3_Å": 1.53, "bonded": "C to 2 Ru; H to 1 Ru; N to 2 Ru"}, "after": {"eV_against_the_top_on_the_structures_mesh": -0.61, "parting_C1–H3_Å": 2.76, "bonded": "C to 2 Ru; H to 3 Ru; N to 2 Ru"}}, "at_the_top": {"bonds_to_the_slab_Å": {"C1–Ru(s)": [2.1, 2.18], "H3–Ru(s)": [1.68], "N4–Ru(s)": [2.08, 2.1]}, "own_bonds_Å": {"C1–H2": 1.1, "C1–N4": 1.42, "N4–H5": 1.03}, "bader_charge_e": -0.57, "bader_charges_e": {"C1": 0.09, "H2": 0.06, "H3": -0.06, "N4": -1.04, "H5": 0.38}, "work_function_eV": {"clean": 5.2, "with_it": 4.56}, "d_band_centre_of_the_bonded_atoms_when_clean_eV": -1.38, "largest_move_of_a_slab_atom_Å": 0.09, "wavenumbers_cm-1": "764i 252 330 383 447 525 629 688 895 1031 1112 1242 1797 2928 3357", "structure_Å": "C1 0.00 0.00 1.42; H2 -0.19 -0.43 2.42; H3 1.42 -0.58 1.44; N4 0.08 1.42 1.39; H5 0.15 1.89 2.30; Ru(s) 1.24 -0.72 -0.22; Ru(s) -1.42 -0.77 0.07; Ru(s) 1.23 1.98 -0.25; Ru(s) -1.45 2.00 0.09"}}, "notes": ["No barrier was sought between the gas and its adsorbed state."], "run_times": ["a search for a fragment's poses with the learned potential PET-MAD (61 atoms): 109 s on 16 vCPUs (AMD EPYC).", "a search for a step's saddles with the learned potential PET-MAD (61 atoms): 552 s on 16 vCPUs (Intel Xeon).", "rev-vdW-DF2 search for a saddle and its ends in our DFT code, with the learned potential PET-MAD choosing the steps (61 atoms): 440 s on 16 vCPUs (AMD EPYC).", "rev-vdW-DF2 relaxation of a slab in our DFT code (56 atoms): 27 s on 16 vCPUs (AMD EPYC).", "rev-vdW-DF2 single point on a slab in our DFT code, with a search for lower electronic states, 3 runs (56 to 61 atoms): 19 to 248 s each on 16 vCPUs (AMD EPYC).", "r²SCAN+rVV10 single point on a slab in our DFT code, with a search for lower electronic states, 2 runs (56 to 61 atoms): 134 to 201 s each on 16 vCPUs (AMD EPYC, Intel Xeon).", "optB88-vdW single point on a slab in our DFT code, with a search for lower electronic states, 2 runs (56 to 61 atoms): 43 to 45 s each on 16 vCPUs (AMD EPYC, Intel Xeon).", "RPBE single point on a slab in our DFT code, with a search for lower electronic states, 2 runs (56 to 61 atoms): 27 to 65 s each on 16 vCPUs (AMD EPYC, Intel Xeon).", "searches for saddles and their ends with a learned potential, and not DFT (61 atoms): 15 s on one shared H100.", "rev-vdW-DF2 force constants of an adsorbate by finite differences in our DFT code (61 atoms): 304 s on 16 vCPUs (AMD EPYC)."]}